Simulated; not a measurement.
{"formula": "KP2Po", "space_group": "P2_1/m", "property": "orbital make-up of the electronic states", "method": {"name": "r²SCAN+rVV10, with Löwdin's projections of the states", "program": "our DFT code", "known_error": "In our tests on 61 crystals, our DFT code and VASP agreed within 0.05 eV on a centre and 1 point on a share nine times in ten, but another choice of orbitals often changes a share by 10 to 60% of itself, and typically moves a centre by 0.1 eV, or by 0.3 for an early metal's d and 0.7 for a metal's p."}, "notes": ["Our DFT code projects the states on free atoms' orbitals, made orthogonal by Löwdin's method, and our own script averages over energy, so counts and shares are approximate.", "A shell's centre is the mean energy of the middle 80% of its filled states, over all its element's atoms, and its marks are the means around their 10% and 90% points. Its count includes its share of the bonds, so a formally empty shell has one too.", "Energies are from the valence-band top, and states are counted down to −17 eV. A shell may have gaps between its marks, so its centre is a mean and needn't be a level. Weight in a distant band can pull a mark far out, and the centre too.", "The shares of the highest filled and the lowest empty state are means over any states that are degenerate with them. Those within 0.3 eV can differ, since a flatter band nearby can outweigh that state.", "The rest of the states lies in shells that aren't named, such as most elements' outer s, or in no orbital, as between the atoms. Most metals' empty p shells aren't projected on, so their neighbours' counts and shares take in part of that weight.", "These states are calculated without spin–orbit coupling, which would split Po 6p.", "The remaining notes are on the crystal's structure and ground state.", "Nearly all the compounds of Po from which the hull is built are copies of like elements' compounds, so a missing competing phase is likelier than usual.", "Without spin–orbit coupling, the gap in r²SCAN+rVV10 of a compound of Pb, Bi or Po can be far wider than the real one, as it is in PbTe and Bi₂Te₃.", "With spin–orbit coupling a gap in r²SCAN+rVV10 is usually too narrow, so it needn't be nearer the real one than the gap without."], "values": {"filled_shells": {"K 3p": {"electrons_per_atom": 6.0, "centre_eV": -13.95, "lower_mark_eV": -14.1, "upper_mark_eV": -13.8}, "P 3p": {"electrons_per_atom": 3.4, "centre_eV": -4.09, "lower_mark_eV": -10.3, "upper_mark_eV": -1.2}, "Po 6p": {"electrons_per_atom": 4.5, "centre_eV": -1.37, "lower_mark_eV": -4.2, "upper_mark_eV": -0.3}}, "shares_within_0.3_eV_of_the_valence_band_top_percent": {"Po 6p": 74, "P 3p": 19, "the rest": 7}, "shares_within_0.3_eV_of_the_conduction_band_bottom_percent": {"Po 6p": 39, "P 3p": 37, "the rest": 24}, "shares_of_the_highest_filled_state_percent": {"Po 6p": 76, "P 3p": 18, "the rest": 7}, "shares_of_the_lowest_empty_state_percent": {"P 3p": 40, "Po 6p": 33, "the rest": 27}}, "structure": {"cell": {"a": 7.002, "b": 6.604, "c": 10.124, "beta": 90.04}, "sites": [["K", "2e", 0.0283, 0.25, 0.1095], ["K", "2e", 0.228, 0.25, 0.4806], ["P", "2e", 0.4762, 0.25, 0.7863], ["P", "2e", 0.4966, 0.25, 0.1995], ["P", "4f", 0.3886, 0.0028, 0.9215], ["Po", "2e", 0.7153, 0.25, 0.4103], ["Po", "2e", 0.846, 0.25, 0.7537]], "relaxed_in": "r²SCAN+rVV10", "starting_structure": "a guess, made by putting other elements into another crystal's structure, with its cell estimated from like compounds, by learned potentials and a fit to DFT's volumes"}, "ground_state": {"method": "r²SCAN+rVV10", "program": "our DFT code", "energy_above_hull_meV_per_atom": 2, "magnetic_order": "none"}, "notes_on_the_results": {"notes": ["The highest energy at which K 3p holds most of the states is −13.71 eV, with no empty range between that and the next filled states."]}, "run_times": {"this_property": ["Our DFT code, r²SCAN+rVV10 single point with density of states (16 atoms, 60 k-points, 432-point k-mesh for the density of states): 28 s on 16 vCPUs (AMD EPYC)."]}}